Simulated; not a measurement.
{"formula": "Bi2TiO5", "space_group": "Cmc2_1", "property": "surface energy and band edges", "of": {"face": "(1 1 0)", "termination": "Bi, with O at 0.08 Å beneath it as cut"}, "method": {"name": "r²SCAN on a slab, with HSE06 for the band edges that are marked so", "program": "dft", "known_error": "In our tests on ten faces, ionisation energies were on average 0.4 eV off in HSE06 and 0.8 in r²SCAN, and up to 1.1 and 1.7 too low (MgO), and seven faces' affinities 0.3 and 0.4 eV off on average, and up to 0.9 and 1.2; the surface energy is untested."}, "notes": ["The cut breaks 17.0 Bi–O (2.15 to 2.40 Å) bonds per nm², for the two new faces together.", "The slab is bare and stoichiometric. A learned potential (PET-OMat) chose its cut and starting positions, from which r²SCAN relaxed it, with its middle held. A reconstruction may have been missed.", "The remaining notes are on the crystal's structure and ground state.", "With spin–orbit coupling a gap in r²SCAN is usually too narrow, so it needn't be nearer the real one than the gap without."], "caution": "Some of these results are doubtful; see the notes after them.", "structure": {"cell": {"a": 15.939, "b": 5.596, "c": 5.562}, "sites": [["Bi", "8b", 0.1693, 0.2063, 0], ["Ti", "4a", 0, 0.3087, 0.4531], ["O", "4a", 0, 0.4205, 0.7658], ["O", "8b", 0.094, 0.1467, 0.3856], ["O", "8b", 0.2458, 0.0297, 0.7122]], "relaxed_in": "r²SCAN", "starting_structure": "a calculated one from the Materials Project", "slab": {"atoms": 48, "thickness_A": 15.8, "surface_cell": {"a": 5.56, "b": 8.45, "gamma": 90.0}}}, "values": {"surface_energy_J_per_m2": 0.68, "ionisation_energy_eV": 5.45, "electron_affinity_eV": 2.31, "ionisation_energy_hse06_eV": 5.91, "electron_affinity_hse06_eV": 2.02, "gap_at_face_eV": 3.14, "tensile_surface_stress_averaged_over_directions_N_per_m": -0.3, "outer_atoms_move_out_from_slab_middle_A": {"Bi": 0.06}}, "ground_state": {"method": "r²SCAN", "program": "dft", "energy_above_hull_meV_per_atom": 14, "magnetic_order": "none"}, "notes_on_the_results": {"notes": ["Relaxing forms new Bi–O bonds of 2.08 Å in place of severed ones.", "It moves O atoms by up to 1.1 Å, so the values are of a face that has rearranged, and may no longer end as it was cut.", "The surface energy isn't converged with thickness: a thinner slab gives 0.79 J/m².", "The surface stress isn't converged with thickness: a thinner slab gives 0.2 N/m.", "The values leave out spin–orbit coupling, which takes the crystal's gap from 3.14 to 2.91 eV, and can move both band edges.", "Another cut of this face gives 0.73 J/m².", "The remaining notes are on the crystal's structure and ground state.", "Only estimates put some other structures of this formula higher, so one may still be lower. They rest partly on a stored DFT result in the DFT code's r²SCAN+rVV10, shifted by a fit to the scale of the DFT code's r²SCAN, and partly on a structure that a learned potential relaxed, and DFT didn't.", "Without spin–orbit coupling, a wide gap in r²SCAN of an oxide of Bi is typically within about 10% of the measured edge of absorption."]}, "run_times": {"this_property": ["The learned potential PET-OMat, first guess at the structure, which DFT may not use (16 atoms): 9 s on 4 vCPUs (Intel Xeon).", "The learned potential PET-OMat, screening and relaxations of candidate slabs, 3 runs (at most 128 atoms): from 2.3 min (1 face) to 10 min (12 faces) on 16 vCPUs, summing to 15 min.", "r²SCAN relaxation in a fixed cell (48 atoms, 6 k-points, cell with vacuum, 8 steps): 5 s on one H100 GPU.", "r²SCAN relaxation in a fixed cell, 7 runs (cell with vacuum): from 26 s (32 atoms, 6 k-points, 8 steps) to 93 s (80 atoms, 6 k-points, 10 steps) on 16 vCPUs (AMD EPYC), summing to 4.9 min.", "r²SCAN single point, 10 runs: from 10 s (16 atoms, 56 k-points) to 57 s (48 atoms, 8 k-points, cell with vacuum) on 4 vCPUs, summing to 5.6 min.", "r²SCAN single point, 5 runs (cell with vacuum): from 17 s (48 atoms, 6 k-points) to 49 s (80 atoms, 8 k-points) on 16 vCPUs (AMD EPYC), summing to 2.5 min.", "r²SCAN single point with band energies, 4 runs (cell with vacuum): from 50 s (48 atoms, 16 k-points, bands at 28 k-points) to 2.2 min (80 atoms, 8 k-points, bands at 18 k-points) on 16 vCPUs (AMD EPYC), summing to 5.2 min.", "r²SCAN single point with band energies, 2 runs (16 atoms, bands at 1 k-point): 9 s (24 k-points) and 10 s (36 k-points) on 4 vCPUs (AMD EPYC).", "HSE06 single point with band energies (16 atoms, 24 k-points, bands at 3 k-points): 32 s on 16 vCPUs (AMD EPYC).", "HSE06 single point, 4 runs (cell with vacuum): from 3.2 min (32 atoms, 9 k-points) to 33 min (48 atoms, 6 k-points) on 16 vCPUs (AMD EPYC), summing to 48 min.", "Together these used 21 vCPU-hours and 5 s of an H100.", "These runs were for 4 cuts of its faces together."]}}